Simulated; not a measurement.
{"formula": "La3Rh2Ge4", "space_group": "C2/m", "property": "Bader charges", "method": {"name": "r²SCAN, with Bader's analysis of the density", "program": "our DFT code", "known_error": "In our tests on over 100 crystals, our DFT code's and VASP's mean charges of an element differed by 0.01 e in the median, and by about 0.3 e at most, in perchlorates, where our DFT code's match a calculation with all the electrons."}, "notes": ["Sites are numbered by element in the order of the structure's list, and are given only where an element's atoms differ by 0.05 e or more.", "A Bader charge is not an oxidation state: in a salt it's usually smaller, and in an alloy it also counts how the atoms share the space.", "Our own script averages the atoms' charges, and gives any maximum of the density on a bond between two like atoms of a non-metal or metalloid to those atoms.", "Electrons between the atoms, as in an electride, count as an atom's unless the density has a maximum there."], "structure": {"cell": {"a": 11.615, "b": 4.217, "c": 8.578, "beta": 101.24}, "sites": [["La", "2a", 0, 0, 0], ["La", "4i", 0.3328, 0, 0.3424], ["Rh", "4i", 0.3981, 0, 0.7292], ["Ge", "4i", 0.0513, 0, 0.382], ["Ge", "4i", 0.2681, 0, 0.9217]], "relaxed_in": "r²SCAN", "starting_structure": "a calculated one from the Alexandria database"}, "values": {"mean_charges_e": {"La": 1.56, "Rh": -1.07, "Ge": -0.63}, "charges_of_unlike_sites_e": {"Ge1": -0.59, "Ge2": -0.68}, "mean_basin_volumes_Å3": {"La": 22.4, "Rh": 24.1, "Ge": 22.6}}, "ground_state": {"method": "r²SCAN", "program": "our DFT code", "energy_above_hull_meV_per_atom": 32, "magnetic_order": "none"}, "run_times": {"this_property": ["Our DFT code, r²SCAN single point with Bader charges (9 atoms, 480 k-points): 16 s on 16 vCPUs (AMD EPYC)."]}}